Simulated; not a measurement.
{"formula": "Na2MoO2F4", "space_group": "P2_1/c", "property": "band gap under pressure", "method": {"name": "r²SCAN, from cells of slightly less and more volume with the shape and atoms relaxed, at 0 K", "program": "dft", "known_error": "In our tests of r²SCAN on nine mostly stiff crystals without moments, the gap's dE/d ln V was on average 1.0 eV from the measured one and its dE/dP 7 meV per GPa, though a soft crystal's error per GPa can be many times that."}, "notes": ["The remaining notes are on the crystal's structure and ground state.", "In a wide-gap oxide of Ti, V, Nb, Ta, Mo or W, the gap in r²SCAN is typically 0 to 15% below the measured edge of absorption, by our tests."], "caution": "Some of these results are doubtful; see the notes after them.", "values": {"gap_slope_with_pressure_meV_per_GPa": 14.3, "gap_slope_with_log_volume_eV": -0.38, "least_direct_gap_slope_with_log_volume_eV": -0.31, "hydrostatic_bulk_modulus_GPa": 26.3}, "structure": {"cell": {"a": 5.483, "b": 5.68, "c": 16.327, "beta": 91.35}, "sites": [["Na", "4e", 0.2276, 0.2233, 0.119], ["Na", "4e", 0.2399, 0.7205, 0.7492], ["Mo", "4e", 0.2783, 0.2219, 0.3824], ["O", "4e", 0.1685, 0.2368, 0.4785], ["O", "4e", 0.4503, 0.6309, 0.6108], ["F", "4e", 0.0159, 0.5339, 0.1644], ["F", "4e", 0.0863, 0.0169, 0.8374], ["F", "4e", 0.3554, 0.172, 0.2563], ["F", "4e", 0.409, 0.5917, 0.8879]], "relaxed_in": "r²SCAN", "starting_structure": "a calculated one from the Materials Cloud three-dimensional crystals database, as copied in the data set Massive Atomic Diversity"}, "ground_state": {"method": "r²SCAN", "program": "dft", "energy_above_hull_meV_per_atom": 0, "band_gap_eV": 4.0, "magnetic_order": "none"}, "notes_on_the_results": {"notes": ["With 2% less and more volume (steps of 0.02 in ln V), and the shape and atoms relaxed, the pressure changes by +0.53 and −0.52 GPa, which is a bulk modulus of 26.3 GPa. Each 1% of volume changes a by 0.36%, b by 0.24% and c by 0.41%, and the angles too.", "The r²SCAN gap changes by +7 meV when squeezed and by −8 meV when stretched, so dE/d ln V is −0.38 eV and dE/dP is 14.3 meV per GPa.", "The least direct gap changes by +5 meV when squeezed and by −7 meV when stretched, so its dE/d ln V is −0.31 eV and its dE/dP is 11.8 meV per GPa.", "A slope of under 1 eV in the volume is within the method's error, so even its sign is unsure."]}, "run_times": {"this_property": ["r²SCAN relaxation in a fixed cell, 9 runs (36 atoms, 105 k-points): from 30 s (4 steps) to 64 s (6 steps) on 16 vCPUs, summing to 7.2 min.", "r²SCAN single point with band energies, 3 runs (36 atoms, 18 k-points): from 16 s (bands at 36 k-points) to 25 s (bands at 43 k-points) on 16 vCPUs, summing to 57 s.", "Together these used 2.2 vCPU-hours."]}}